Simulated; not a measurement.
{"material": "NbPtSi on 3C-SiC(001)", "family": "contacts to silicon carbide", "design": {"semiconductor": "3C-SiC", "face": "(001)", "contact": "NbPtSi"}, "name": "NbPtSi on 3C-SiC(001)", "semiconductor": "3C-SiC", "semiconductor_face": "(001)", "contact": "NbPtSi", "contact_structure": "relaxed from COD 1522281", "contact_space_group": "Pnma", "spin": "none, so any magnetic order is left out", "terminating_element": null, "segregated_element": null, "method": "Periodic cells of alternating semiconductor and contact, each with two interfaces and its own orientation of the contact, which takes the strain. The learned potential PET-MAD chose each cell's endings and arrangement. Our DFT code then relaxed all but the semiconductor's middle in r²SCAN (PAW, 480 eV). A barrier joins r²SCAN's Fermi level to the bulk's HSE06 band edges through the electrostatic potential in that middle, with spin–orbit coupling in the valence edge. It and the interface energy are means of the cell's two interfaces. The interface energy is against the bulk semiconductor and the strained contact, whose strain energy is the learned potential's, at the chemical potentials given, which are in the middle of any range that is left free, and against the pure element for any added atoms. That with no reservoir has each cell at the potentials that favour it least, of those that the two crystals allow. A relaxation has settled once its forces are under 0.12 eV/Å and the next step promises under 0.03 eV, or once they are under 0.35 eV/Å and two steps have gained under 0.03 eV.", "check_against_measurements": {"summary": "This method failed its comparison with measurements on such contacts. Against 8 published barriers of cleanly laid or reacted contacts on bare 6H-SiC, it was 0.39 eV off (root mean square), and 0.18 eV too high on average. Seven more, on oxygen-covered 3C-SiC, were 0.71 eV too low. Over all 15, the difference between two contacts was 0.51 eV off, which is worse than the 0.41 eV of predicting none, and had the right sign in only 12 of 23 pairs that differ by 0.2 eV or more. Most compounds, and interface energies, are unchecked. The calculated gaps are 0.11 to 0.14 eV under the measured ones in Hara's thesis (Kyoto University). So these values are this method's, and aren't known to be a real contact's.", "properties": {}}, "notes": ["with one cell, the barrier is that of the arrangement found, and another search could give a different one", "every interface is clean and at 0 K; the search lets the outer 3 to 4 Å of each crystal mix, which for a reactive metal can take up most or all of the contact, as that may be only 11 Å thick", "the search is short and can miss the lowest arrangement, and the barriers have no image lowering or band bending", "the k-mesh is shifted to leave out the zone's centre, so states at a band's very edge aren't sampled; a negative barrier means that the Fermi level lies in the band, and its size is rough", "VASP supplied the band edges' small steps from the k-mesh to the true extrema, and the spin–orbit shift"], "electron_barrier_eV": 0.47, "hole_barrier_eV": 1.75, "hse06_band_gap_eV": 2.22, "interface_energy_J_per_m2": 1.71, "interface_energy_with_no_reservoir_J_per_m2": 2.01, "values_are": "means over the cells", "cells_without_a_result": 0, "barrier_standard_error_eV": 0.27, "barrier_standard_error_is": "from the 0.27 eV by which such a contact's cells usually scatter", "chemical_potentials_against_the_elements_eV": {"Si": -0.36, "C": -0.36, "Nb": -1.12, "Pt": -1.12}, "cells": [{"contact_face": "(010)", "contact_strains_percent": [6.5, -6.8], "area_angstrom2": 47.4, "formula": "C45Nb16Pt16Si66", "electron_barrier_eV": 0.47, "hole_barrier_eV": 1.75, "interface_energy_J_per_m2": 1.71, "rough_electron_barriers_at_the_semiconductors_upper_and_lower_faces_from_the_field_in_its_middle_eV": [0.41, 0.52], "k_mesh": [4, 4, 1], "largest_force_eV_per_angstrom": 0.118, "relaxation_settled": true, "thickest_mixed_layer_angstrom": 0.0, "contact_atoms": 48, "contact_atoms_over_3.6_angstrom_from_the_semiconductors": 36, "structure_from_the_learned_potential": {"lattice_angstrom": [[3.079, 6.157, 0.0], [-6.157, 3.079, 0.0], [1.534, 1.301, 37.306]], "species": ["Pt", "Nb", "Pt", "Si", "Nb", "Si", "Nb", "Nb", "Pt", "Si", "Si", "Pt", "Si", "Si", "Si", "Si", "Si", "C", "C", "C", "C", "C", "Si", "Si", "Si", "Si", "Si", "C", "C", "C", "C", "C", "Si", "Si", "Si", "Si", "Si", "C", "C", "C", "C", "C", "Si", "Si", "Si", "Si", "Si", "C", "C", "C", "C", "C", "Si", "Si", "Si", "Si", "Si", "C", "C", "C", "C", "C", "Si", "Si", "Si", "Si", "Si", "C", "C", "C", "C", "C", "Si", "Si", "Si", "Si", "Si", "C", "C", "C", "C", "C", "Si", "Si", "Si", "Si", "Si", "C", "C", "C", "C", "C", "Si", "Si", "Si", "Si", "Si", "C", "C", "C", "C", "C", "Si", "Si", "Si", "Si", "Si", "Pt", "Si", "Si", "Pt", "Nb", "Nb", "Si", "Nb", "Pt", "Pt", "Si", "Nb", "Nb", "Si", "Nb", "Si", "Pt", "Pt", "Pt", "Pt", "Si", "Si", "Nb", "Nb", "Nb", "Si", "Nb", "Si", "Pt", "Pt", "Pt", "Pt", "Si", "Si", "Nb", "Nb"], "cartesian_positions_angstrom": [[-0.723, 1.932, -14.377], [-4.408, 6.528, -14.376], [-1.596, 6.186, -14.357], [0.784, 5.926, -14.378], [-4.904, 2.977, -14.33], [-2.388, 3.66, -14.288], [-0.335, 4.298, -12.654], [-2.965, 1.676, -12.625], [2.132, 5.735, -12.404], [-2.436, 7.101, -12.318], [0.32, 1.779, -12.211], [-3.152, 4.687, -12.173], [1.222, 4.664, -10.417], [-1.632, 1.524, -10.381], [-1.497, 4.608, -10.336], [-1.23, 7.67, -10.337], [-4.559, 4.635, -10.288], [1.543, 3.128, -9.294], [-4.614, 3.064, -9.286], [1.502, 6.151, -9.258], [-1.517, 6.161, -9.248], [-1.537, 3.067, -9.249], [3.064, 6.14, -8.202], [-3.074, 6.191, -8.191], [0.001, 3.082, -8.171], [-3.07, 3.078, -8.159], [-0.001, 6.158, -8.132], [0.004, 1.53, -7.106], [-3.083, 4.636, -7.101], [-3.079, 7.705, -7.086], [0.001, 4.611, -7.068], [-3.082, 1.548, -7.065], [-4.619, 4.619, -5.999], [-1.533, 1.54, -5.991], [-1.544, 4.621, -5.99], [1.541, 4.617, -5.985], [-1.544, 7.702, -5.984], [-4.619, 3.084, -4.902], [1.539, 3.076, -4.903], [1.541, 6.158, -4.901], [-1.54, 3.08, -4.904], [-1.542, 6.16, -4.901], [0.0, 6.157, -3.81], [-3.079, 3.079, -3.81], [-3.079, 6.157, -3.81], [0.0, 0.0, -3.81], [0.0, 3.079, -3.81], [-3.079, 1.539, -2.721], [-3.079, 4.618, -2.721], [-3.079, 7.696, -2.721], [0.0, 1.539, -2.721], [0.0, 4.618, -2.721], [1.539, 4.618, -1.633], [-1.539, 1.539, -1.633], [-1.539, 4.618, -1.633], [-1.539, 7.696, -1.633], [-4.618, 4.618, -1.633], [1.539, 6.157, -0.544], [-1.539, 3.079, -0.544], [-1.539, 6.157, -0.544], [-4.618, 3.079, -0.544], [1.539, 3.079, -0.544], [-3.079, 6.157, 0.544], [0.0, 0.0, 0.544], [0.0, 3.079, 0.544], [0.0, 6.157, 0.544], [-3.079, 3.079, 0.544], [-3.079, 7.696, 1.633], [0.0, 1.539, 1.633], [0.0, 4.618, 1.633], [-3.079, 1.539, 1.633], [-3.079, 4.618, 1.633], [-1.539, 4.618, 2.721], [-1.539, 7.696, 2.721], [-4.618, 4.618, 2.721], [1.539, 4.618, 2.721], [-1.539, 1.539, 2.721], [-1.539, 6.157, 3.81], [-4.618, 3.079, 3.81], [1.539, 3.079, 3.81], [1.539, 6.157, 3.81], [-1.539, 3.079, 3.81], [-0.002, 3.075, 4.899], [0.002, 6.158, 4.903], [-3.079, 3.074, 4.903], [-3.078, 6.151, 4.896], [0.001, 0.005, 4.896], [-3.068, 7.699, 5.969], [-0.008, 4.613, 5.988], [-3.092, 4.61, 5.994], [-0.001, 1.54, 6.003], [-3.063, 1.54, 6.009], [1.552, 4.606, 7.045], [-1.539, 7.689, 7.072], [-1.556, 4.619, 7.077], [-4.629, 4.617, 7.1], [-1.52, 1.542, 7.114], [-1.582, 6.158, 8.148], [-4.601, 6.171, 8.159], [1.556, 6.127, 8.161], [-4.617, 3.068, 8.183], [-1.529, 3.086, 8.217], [-0.038, 6.057, 9.181], [0.047, 3.411, 9.21], [-3.075, 8.956, 9.241], [-3.076, 3.137, 9.31], [-3.095, 6.146, 9.352], [0.073, 7.583, 11.051], [-0.672, 1.044, 11.2], [-0.777, 5.018, 11.282], [0.635, 3.099, 11.468], [-2.888, 7.755, 11.533], [-3.288, 4.418, 11.546], [-3.957, 2.29, 13.158], [1.127, 5.576, 13.254], [-5.602, 4.016, 13.286], [-1.661, 5.942, 13.351], [-4.025, 6.238, 13.355], [-1.466, 3.0, 13.353], [-3.359, 4.253, 15.202], [-0.806, 1.04, 15.22], [-2.847, 7.904, 15.221], [-0.824, 4.866, 15.255], [0.793, 3.197, 15.271], [-0.057, 7.469, 15.184], [-5.591, 4.056, 17.159], [-1.673, 5.953, 17.163], [-3.981, 6.239, 17.169], [-3.987, 2.356, 17.146], [-1.473, 2.955, 17.152], [1.135, 5.545, 17.161], [-3.342, 4.281, 19.076], [-0.809, 1.032, 19.086], [-2.851, 7.891, 19.099], [-0.823, 4.875, 19.093], [0.793, 3.199, 19.088], [-0.046, 7.463, 19.095], [-5.587, 4.053, 20.999], [-1.669, 5.938, 21.028], [-3.989, 6.205, 21.005], [-3.969, 2.387, 21.018], [-1.45, 2.984, 21.049], [1.137, 5.528, 21.043]]}, "structure_relaxed_in_r2scan": {"lattice_angstrom": [[3.079, 6.157, 0.0], [-6.157, 3.079, 0.0], [1.55, 1.352, 37.248]], "species": ["Pt", "Nb", "Pt", "Si", "Nb", "Si", "Nb", "Nb", "Pt", "Si", "Si", "Pt", "Si", "Si", "Si", "Si", "Si", "C", "C", "C", "C", "C", "Si", "Si", "Si", "Si", "Si", "C", "C", "C", "C", "C", "Si", "Si", "Si", "Si", "Si", "C", "C", "C", "C", "C", "Si", "Si", "Si", "Si", "Si", "C", "C", "C", "C", "C", "Si", "Si", "Si", "Si", "Si", "C", "C", "C", "C", "C", "Si", "Si", "Si", "Si", "Si", "C", "C", "C", "C", "C", "Si", "Si", "Si", "Si", "Si", "C", "C", "C", "C", "C", "Si", "Si", "Si", "Si", "Si", "C", "C", "C", "C", "C", "Si", "Si", "Si", "Si", "Si", "C", "C", "C", "C", "C", "Si", "Si", "Si", "Si", "Si", "Pt", "Si", "Si", "Pt", "Nb", "Nb", "Si", "Nb", "Pt", "Pt", "Si", "Nb", "Nb", "Si", "Nb", "Si", "Pt", "Pt", "Pt", "Pt", "Si", "Si", "Nb", "Nb", "Nb", "Si", "Nb", "Si", "Pt", "Pt", "Pt", "Pt", "Si", "Si", "Nb", "Nb"], "cartesian_positions_angstrom": [[-0.708, 1.964, -14.342], [-4.382, 6.566, -14.384], [-1.586, 6.152, -14.343], [0.812, 5.973, -14.338], [-4.887, 2.977, -14.338], [-2.366, 3.696, -14.27], [-0.28, 4.336, -12.644], [-2.953, 1.712, -12.66], [2.172, 5.837, -12.368], [-2.42, 7.174, -12.317], [0.424, 1.856, -12.235], [-3.125, 4.714, -12.198], [1.231, 4.648, -10.426], [-1.709, 1.505, -10.378], [-1.511, 4.59, -10.342], [-1.283, 7.664, -10.327], [-4.515, 4.631, -10.292], [1.545, 3.122, -9.288], [-4.62, 3.064, -9.278], [1.494, 6.138, -9.251], [-1.517, 6.144, -9.235], [-1.541, 3.046, -9.251], [3.056, 6.137, -8.198], [-3.076, 6.184, -8.186], [-0.002, 3.069, -8.175], [-3.073, 3.07, -8.158], [-0.007, 6.145, -8.124], [0.001, 1.525, -7.098], [-3.082, 4.626, -7.094], [-3.081, 7.701, -7.08], [-0.001, 4.599, -7.063], [-3.086, 1.539, -7.06], [-4.62, 4.614, -5.999], [-1.537, 1.537, -5.99], [-1.544, 4.616, -5.988], [1.54, 4.612, -5.986], [-1.546, 7.699, -5.983], [-4.619, 3.081, -4.898], [1.54, 3.072, -4.9], [1.54, 6.155, -4.899], [-1.54, 3.076, -4.9], [-1.542, 6.156, -4.898], [0.0, 6.157, -3.81], [-3.079, 3.079, -3.81], [-3.079, 6.157, -3.81], [0.0, 0.0, -3.81], [0.0, 3.079, -3.81], [-3.079, 1.539, -2.721], [-3.079, 4.618, -2.721], [-3.079, 7.696, -2.721], [0.0, 1.539, -2.721], [0.0, 4.618, -2.721], [1.539, 4.618, -1.633], [-1.539, 1.539, -1.633], [-1.539, 4.618, -1.633], [-1.539, 7.696, -1.633], [-4.618, 4.618, -1.633], [1.539, 6.157, -0.544], [-1.539, 3.079, -0.544], [-1.539, 6.157, -0.544], [-4.618, 3.079, -0.544], [1.539, 3.079, -0.544], [-3.079, 6.157, 0.544], [0.0, 0.0, 0.544], [0.0, 3.079, 0.544], [0.0, 6.157, 0.544], [-3.079, 3.079, 0.544], [-3.079, 7.696, 1.633], [0.0, 1.539, 1.633], [0.0, 4.618, 1.633], [-3.079, 1.539, 1.633], [-3.079, 4.618, 1.633], [-1.539, 4.618, 2.721], [-1.539, 7.696, 2.721], [-4.618, 4.618, 2.721], [1.539, 4.618, 2.721], [-1.539, 1.539, 2.721], [-1.539, 6.157, 3.81], [-4.618, 3.079, 3.81], [1.539, 3.079, 3.81], [1.539, 6.157, 3.81], [-1.539, 3.079, 3.81], [-0.005, 3.074, 4.901], [-0.0, 6.157, 4.904], [-3.081, 3.074, 4.904], [-3.08, 6.151, 4.896], [-0.002, 0.004, 4.896], [-3.077, 7.699, 5.967], [-0.016, 4.612, 5.988], [-3.099, 4.609, 5.992], [-0.009, 1.537, 6.0], [-3.071, 1.538, 6.008], [1.544, 4.602, 7.043], [-1.55, 7.691, 7.071], [-1.569, 4.619, 7.08], [-4.638, 4.614, 7.098], [-1.529, 1.538, 7.115], [-1.596, 6.163, 8.143], [-4.61, 6.168, 8.157], [1.542, 6.117, 8.165], [-4.625, 3.069, 8.185], [-1.542, 3.083, 8.214], [-0.055, 6.074, 9.183], [0.03, 3.361, 9.219], [-3.085, 8.963, 9.242], [-3.087, 3.095, 9.312], [-3.102, 6.144, 9.346], [0.059, 7.569, 11.093], [-0.675, 1.03, 11.224], [-0.75, 4.975, 11.24], [0.642, 3.074, 11.47], [-2.922, 7.739, 11.557], [-3.268, 4.409, 11.535], [-3.952, 2.284, 13.176], [1.196, 5.554, 13.262], [-5.554, 4.018, 13.289], [-1.606, 5.983, 13.286], [-3.997, 6.2, 13.356], [-1.441, 3.018, 13.377], [-3.303, 4.261, 15.174], [-0.776, 1.071, 15.211], [-2.818, 7.918, 15.225], [-0.772, 4.916, 15.221], [0.816, 3.218, 15.266], [-0.028, 7.47, 15.202], [-5.55, 4.091, 17.14], [-1.655, 5.967, 17.132], [-3.961, 6.235, 17.165], [-3.97, 2.374, 17.141], [-1.45, 2.975, 17.12], [1.166, 5.556, 17.136], [-3.317, 4.307, 19.085], [-0.789, 1.057, 19.053], [-2.832, 7.906, 19.067], [-0.788, 4.903, 19.06], [0.798, 3.21, 19.077], [-0.016, 7.481, 19.076], [-5.584, 4.065, 20.959], [-1.642, 5.979, 20.977], [-3.968, 6.22, 20.983], [-3.959, 2.41, 20.988], [-1.433, 3.02, 21.031], [1.165, 5.542, 21.02]]}}], "notes_on_the_results": {"notes": ["the search could add or remove atoms at the chemical potentials given, as if from a reservoir, and the interface energy includes what that gained; had the two crystals been their only source, with pure elements left over, the same cells would give 2.01 J/m², or less if those elements reacted in turn"]}, "run_times": ["structure search with the learned potential PET-MAD (143 atoms): 781 s on 16 vCPUs (AMD EPYC).", "r²SCAN relaxation in our DFT code (143 atoms): 63 s on 16 vCPUs (AMD EPYC).", "r²SCAN single point in our DFT code (143 atoms): 348 s on 16 vCPUs (AMD EPYC)."]}